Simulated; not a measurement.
{"formula": "La4SbP2", "space_group": "Cmcm", "property": "magnetic ground state among collinear orders", "method": {"name": "r²SCAN+rVV10", "program": "dft", "known_error": "On metals with no moment on V to Ni or in an f shell in our tests, it told rightly whether a magnet has a net moment or is an antiferromagnet in 4 of 7, gave moments to 7 of 18 that have no magnetic order, and made weak magnets' moments several times too large. Its competing phases and elements may have used any of our builds. Put on one zero, their energies agreed within 0.13 meV per atom in nine of ten, but about one magnetic run in fifty ended in another state."}, "notes": ["The moments are spins alone, and a site's is that within a sphere whose radius is about 0.4 of its atom's shortest bond.", "A label such as La1 counts that element's sites, in the structure's order.", "The values leave out spin–orbit coupling."], "caution": "Some of these results are doubtful; see the notes after them.", "values": {"magnetic_order": "antiferromagnetic", "kind_of_order_is_decided_in_this_method": true, "net_moment_μB_per_formula_unit": 0.0, "site_moments_μB": {"La1": [0.01, -0.01], "La2": [0.1, -0.1], "La3": [0.04, -0.04]}, "list_of_orders": [{"order": "the ground state's order (spins opposed in all of the La2–La2 pairs at 7.32 Å and none at 7.37 Å)", "energy_meV_per_magnetic_atom": -9.2}, {"order": "spins opposed in none of the La2–La2 pairs at 7.32 Å and all at 7.37 Å", "energy_meV_per_magnetic_atom": -8.7}, {"order": "spins opposed in all of the La2–La2 pairs at 7.32 Å and all at 7.37 Å", "energy_meV_per_magnetic_atom": -5.8}, {"order": "parallel spins", "energy_meV_per_magnetic_atom": 0}]}, "structure": {"cell": {"a": 4.339, "b": 13.986, "c": 14.339}, "sites": [["La", "4a", 0, 0, 0], ["La", "4c", 0, 0.4384, 0.25], ["La", "8f", 0, 0.2677, 0.6167], ["Sb", "4c", 0, 0.1069, 0.25], ["P", "8f", 0, 0.3644, 0.0605]], "relaxed_in": "r²SCAN+rVV10", "starting_structure": "a calculated one from the Alexandria database"}, "ground_state": {"method": "r²SCAN+rVV10", "program": "dft", "energy_above_hull_meV_per_atom": 27}, "notes_on_the_results": {"notes": ["By their coarse meshes of k-points, the list's energies can be several meV off.", "Spins are parallel out to 4.34 Å, and opposed in all of the La2–La2 pairs at 7.32 Å and in none at 7.37 Å. Each spin is spread over several atoms or lies between them. The spin density's absolute value adds up to 0.90 μB per formula unit, and the moments within atomic spheres, without their signs, to 0.19. The state that counts as parallel spins has a net moment of 0.93 μB per formula unit. DFT often gives a metal weak moments that the real one lacks, so this one's may not be real.", "This is the lowest state found from 19 collinear starts. The list's distances and energies, per magnetic atom, are from rougher runs with fewer k-points, on the structure relaxed from parallel spins. With the full k-points, and relaxed only where that promised a gain, this state lies 7.2 meV per magnetic atom below parallel spins. Relaxing this order promised next to no gain, so its structure is the one to which the parallel start relaxed. Most of the moment lies outside the spheres of the atoms that count as magnetic, so these energies aren't couplings between those atoms' spins. The list leaves out the starts that lost their opposed spins, or that were compared only on other k-points, and some higher states. On the structure relaxed from parallel spins, this order lies 7.2 meV per magnetic atom below them with the full k-points, and 7.3 below them with a finer mesh. The atoms that count as magnetic here are 1/4 of the La."]}}